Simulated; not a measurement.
{"formula": "LiPuF6", "space_group": "R-3", "property": "refractive index and optical absorption", "method": {"name": "r²SCAN by independent particles, moved to HSE06's gap, without excitons, local fields, phonons or spin–orbit coupling", "program": "dft", "known_error": "We have no test on magnets, and in our tests on 54 other crystals with direct gaps over 1.2 eV, it missed the refractive index measured below the gap by 3% on average."}, "notes": ["Spin–orbit coupling, which is left out, splits a partly filled f shell, and may change the gap and this spectrum markedly.", "The onsets share the error of HSE06's gap. We have no test on such magnets, and in our tests on four magnetic dioxides of actinides HSE06 missed the measured gap by 0.3 eV on average.", "Coordinates of k are in the reciprocal axes of the conventional cell.", "The remaining notes are on the crystal's structure and ground state.", "A partly filled 5f shell has several states in r²SCAN, and a calculation can end in one that is up to 0.1 eV per atom above the lowest, with another gap and another ranking of the magnetic orders.", "r²SCAN puts the filled 5f levels of plutonium too high and the empty ones too low, so the real gap may be much wider than r²SCAN's, as it was by 1.5 to 2 eV in our tests of three dioxides.", "r²SCAN can choose the wrong magnetic order, or give one to a crystal that really has none."], "caution": "Some of these results are doubtful; see the notes after them.", "values": {"refractive_index_at_long_wavelengths": 1.59, "electronic_permittivity": 2.54, "refractive_index_at_589_nm": 1.61, "birefringence_at_long_wavelengths": 0.002, "birefringence_at_589_nm": 0.002, "abbe_number": 43, "onset_of_direct_absorption_at_1_per_μm_eV": 4.51, "onset_above_band_gap_eV": 0.77, "onset_of_direct_absorption_at_10_per_μm_eV": 6.19, "direct_absorption_at_589_nm_per_μm": 0, "efficiency_of_an_ideal_solar_cell_0.5_μm_thick_by_direct_absorption_percent": 0.1}, "structure": {"cell": {"a": 5.173, "c": 14.265}, "sites": [["Li", "3a", 0, 0, 0], ["Pu", "3b", 0, 0, 0.5], ["F", "18f", 0.007, 0.3664, 0.7494]], "relaxed_in": "r²SCAN", "starting_structure": "a calculated one from the Alexandria database"}, "ground_state": {"method": "r²SCAN", "program": "dft", "energy_above_hull_meV_per_atom": 0, "magnetic_order": "ferromagnetic", "kind_of_order_is_decided_in_this_method": false}, "notes_on_the_results": {"notes": ["Every transition is moved up by 2.13 eV, which makes the least direct gap 3.75 eV, as in HSE06. That is also its band gap.", "The transition across r²SCAN's least direct gap, at the zone-boundary point k = (0.5, 0, 0.5), is forbidden or nearly so: its Kane energy 2|p|²/m is under 0.01 eV. No transition at that point up to 3.0 eV higher has a mean Kane energy of 1 eV.", "Direct absorption that is under 1 per μm, but can still matter in a thick piece, begins at the least direct gap of 3.75 eV.", "Some polarisation reaches 1 per μm at 3.78 eV, but from 3.87 to 4.51 eV none does, and only at 4.51 eV do they all. By axis, it is first reached at 3.78 eV across c and 4.51 eV along c. In between, the strongest absorption falls back to 0.00 per μm, at 4.10 eV.", "Up to 11 eV, the mean ε₂, smoothed by 0.1 eV, has 5 peaks, of which the lowest in energy and the most prominent are 0.19 at 4.6 eV, 4.4 at 7.5 eV, 4.4 at 8.7 eV and 2.1 at 9.7 eV.", "The shift exceeds the gap that it corrects, so the strength of the absorption near the edge is uncertain. Where that absorption is strong, the index is uncertain too, even at long wavelengths. In a magnet one shift for all transitions is crude, and those within an ion's own shell, which colour many such crystals, are missing. With Pu, spin–orbit coupling could lower the edge by anything from almost nothing to about 1.2 eV, and no value from this spectrum is corrected for that. If p, d or f levels of Pu form a band edge, spin–orbit coupling mixes them, which can brighten a weak or forbidden transition, though not one that parity forbids, and can shrink the spread between polarisations. r²SCAN misplaces the f levels of Pu, so the transitions from or to them are unreliable.", "A weaker band lies below the main absorption, and the onset at 1 per μm may be either's.", "The remaining notes are on the crystal's structure and ground state.", "The ground state's moments on plutonium are the spins alone, without the orbital moments that spin–orbit coupling brings. The real moments on plutonium, and their order, may be quite different, or they may vanish.", "The magnetic order is undecided, since the lowest states are too close to rank with confidence."]}, "run_times": {"this_property": ["HSE06 single point with band energies, with its SCF unconverged (8 atoms, 4×4×4 k-mesh, bands at 1 k-point, spin-polarised): 42 s on 16 vCPUs (Intel Xeon).", "HSE06 single point with band energies, 2 runs (8 atoms, 4×4×4 k-mesh, bands at 1 k-point, spin-polarised): 2.3 to 7.5 min each on 16 vCPUs (Intel Xeon).", "PBEsol+U single point, 3 runs (8 atoms, 3×3×3 k-mesh, spin-polarised): 11 to 62 s each on 4 vCPUs (Intel Xeon), summing to 1.9 min.", "PBEsol+U search for the lowest filling of the orbitals (8 atoms, 3×3×3 k-mesh, spin-polarised, light settings): 1.8 min on 4 vCPUs (Intel Xeon).", "r²SCAN single point with independent-particle optics, 2 runs (8 atoms, 7×7×7 k-mesh, spin-polarised): 83 s (1 k-point for the optics, 25 empty bands) and 5.2 min (37 empty bands, k·p interpolation between the k-points) on 16 vCPUs.", "Together these used 4.8 vCPU-hours."]}}